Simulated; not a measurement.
{"formula": "PdCrO2", "space_group": "R-3m", "property": "relaxed structure and ground state", "method": {"name": "LAK", "program": "VASP 6.6.1", "in_general": "The crystal is relaxed with density functional theory in VASP, a plane-wave PAW code, using LAK, a meta-GGA functional, with spin. DFT starts from a learned potential's guess (PET-MAD or PET-OMat) where that lies near the starting structure, and from the starting structure too where the guess goes far. A few collinear magnetic orders are tried wherever a moment survives, and the relaxation keeps the starting symmetry unless such an order lowers it. All this is at 0 K, for perfectly ordered crystals, without zero-point energy, spin–orbit coupling, a Hubbard U or long-range dispersion forces. VASP gives the energies, forces and stresses, and our own optimiser moves the atoms and the cell, with the stress corrected for the finite cutoff.", "caveats": ["The ground state's runs didn't search the filling of the open d or f shell, so a state of lower energy, perhaps with a gap, may have been missed."]}, "structure": {"cell": {"a": 2.986, "c": 18.321}, "sites": [["Pd", "3a", 0, 0, 0], ["Cr", "3b", 0, 0, 0.5], ["O", "6c", 0, 0, 0.1118]], "relaxed_in": "LAK", "starting_structure": "a calculated one from the Materials Project", "before_relaxation": {"space_group": "R-3m", "cell": {"a": 2.944, "c": 18.058}, "sites": [["Pd", "3a", 0, 0, 0], ["Cr", "3b", 0, 0, 0.5], ["O", "6c", 0, 0, 0.1113]]}}, "values": {"volume_Å3_per_atom": 11.79, "density_g_per_cm3": 6.71, "formation_energy_eV_per_atom": -1.809, "band_gap_eV": 0.0, "magnetic_order": "antiferromagnetic", "net_spin_moment_μB_per_formula_unit": 0.0, "largest_atomic_spin_moment_μB": 2.42}, "notes_on_the_results": {"notes": ["Relaxed PdCrO₂: space group R-3m, 4 atoms in the primitive cell, 11.79 Å³ per atom, 6.71 g/cm³", "Neighbours: Pd has 2 O at 2.05 Å (180° apart) and 6 Pd at 2.99 Å. Cr has 6 O at 2.00 Å [CrO₆ octahedron, angles 83 to 97°]. O has 3 Cr at 2.00 Å and 1 Pd at 2.05 Å. The shortest Cr–Cr distance is 2.99 Å and Pd–Cr 3.51 Å.", "Formation energy: −1.809 eV per atom, from fcc Pd (space group Fm-3m, ferromagnetic in LAK, unlike the real metal), antiferromagnetic bcc Cr (space group Im-3m) and O₂ molecules.", "Magnetism: antiferromagnetic, with no net moment. Spins are opposed in 2/3 of the Cr–Cr pairs at 2.99 Å. The spins form alternating (101) layers, 2.6 Å apart. The moments within atomic spheres, whose radii are about 0.4 of each atom's shortest bond and so grow with it, are Cr ±2.42 μB.", "This is the lowest state found from 11 collinear starts. On the structure relaxed from parallel spins, rougher runs with fewer k-points give the states these energies in meV per Cr, by the share of Cr–Cr pairs that are opposed: none at 3.00 Å, none at 5.20 Å and all at 6.32 Å, −9.4; this order (2/3 at 3.00 Å, 2/3 at 5.20 Å and 1/3 at 6.32 Å), −1.2; parallel, 0; 2/3 at 3.00 Å, 1/3 at 5.20 Å and 2/3 at 6.32 Å, +1.4. With each relaxed and with the full k-points, this state lies 11.2 meV per Cr below parallel spins. The order that is lowest in the list ends 4.3 meV per Cr above this one. The list leaves out further states, from −0.2 up.", "This order strains the crystal by up to 0.5%, which is averaged out in the structure above.", "Band gap (LAK): none, so it is a metal. Its electrons could fill whole bands, but these overlap the next by at least 1.71 eV. The density of states at the Fermi level, averaged over about 0.1 eV, is 0.14 per eV per atom."]}, "run_times": {"this_calculation": ["VASP, LAK single point, 11 runs (light settings): from 42 s (4 atoms, 100 k-points, spin-polarised) to 4.4 min (8 atoms, 196 k-points, spin-polarised) on 4 vCPUs (Intel Xeon), summing to 19 min.", "VASP, LAK single point, 8 runs (spin-polarised): from 3.8 min (16 atoms, 98 k-points, light settings) to 15 min (16 atoms, 400 k-points, light settings) on 16 vCPUs, summing to 58 min.", "VASP, LAK single point (16 atoms, 784 k-points, spin-polarised): 37 min on 32 vCPUs (AMD EPYC).", "The learned potential PET-OMat, finite-difference Hessian to precondition DFT's relaxation, 6 runs: from 7 s (16 atoms) to 11 s (4 atoms) on 4 vCPUs (Intel Xeon), summing to 54 s.", "VASP, LAK relaxation (4 atoms, 400 k-points, spin-polarised, 4 steps): 4.7 min on 4 vCPUs (Intel Xeon).", "VASP, LAK relaxation, 4 runs (spin-polarised): from 9.6 min (4 atoms, 2,700 k-points, 3 steps) to 25 min (16 atoms, 100 k-points, 4 steps) on 16 vCPUs, summing to 67 min.", "VASP, LAK relaxation (16 atoms, 784 k-points, spin-polarised, 3 steps): 54 min on 32 vCPUs (AMD EPYC).", "VASP, LAK single point with band energies (8 atoms, 560 k-points, bands at 333 k-points, spin-polarised): 14 min on 16 vCPUs (AMD EPYC).", "Together these used 87 vCPU-hours."]}}